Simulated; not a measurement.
{"formula": "SmTaO4", "space_group": "C2/c", "property": "electric field gradients and quadrupole couplings", "method": {"name": "r²SCAN", "program": "our DFT code", "known_error": "In our tests on 74 crystals, 83 quadrupole couplings of various elements lay typically 10% from the measured ones, and within 25% four times in five, though small ones can be far off."}, "notes": ["The gradients are for atoms at rest. Vzz is the tensor's principal value of largest size. A coupling is the size of eQVzz/h, for the isotope's tabulated quadrupole moment Q (Stone, IAEA, INDC(NDS)-0833, 2021). A site's number counts its element's sites in the structure's order.", "Spin–orbit coupling is left out, which can move the gradients at and beside Ta. In our tests it moved some heavy elements' by next to nothing, and Bi's in Bi₂Se₃ by over half.", "Any hyperfine field from the 4f moments of Sm is left out.", "The remaining notes are on the crystal's structure and ground state.", "Sm is calculated as trivalent, with its 4f electrons held in the core, so their moment and levels are left out. Its PAW file is pslibrary's, regenerated with an added f projector that was set by agreement with VASP.", "Sm's empty 4f level may really lie below the conduction band, and narrow the gap.", "The gap in r²SCAN is usually too narrow, unless a real 4f level lies inside it.", "The ground state's values with spin–orbit coupling are our DFT code's without it, plus the changes that VASP finds in r²SCAN, since our DFT code can't add it with our PAW files that hold 4f electrons in the core."], "caution": "Some of these results are doubtful; see the notes after them.", "structure": {"cell": {"a": 7.098, "b": 11.162, "c": 5.106, "beta": 130.27}, "sites": [["Sm", "4e", 0, 0.1315, 0.25], ["Ta", "4e", 0, 0.6004, 0.25], ["O", "8f", 0.1527, 0.2924, 0.6601], ["O", "8f", 0.2384, 0.4685, 0.2042]], "relaxed_in": "r²SCAN", "starting_structure": "a calculated one from the Materials Project"}, "values": {"sites": {"Sm": {"Vzz_1e21_V_per_m2": null}, "Ta": {"Vzz_1e21_V_per_m2": -26.0, "asymmetry": 0.15, "isotope": "181Ta", "quadrupole_coupling_size_MHz": 1993, "highest_NQR_line_MHz": 426}, "O1": {"Vzz_1e21_V_per_m2": -1.39, "asymmetry": 0.8, "Vzz_axis": "at 72° to its shortest bond (to Ta)", "isotope": "17O", "quadrupole_coupling_size_MHz": 0.861, "highest_NQR_line_MHz": 0.235}, "O2": {"Vzz_1e21_V_per_m2": -2.42, "asymmetry": 0.13, "Vzz_axis": "at 90° to its shortest bond (to Ta)", "isotope": "17O", "quadrupole_coupling_size_MHz": 1.5, "highest_NQR_line_MHz": 0.448}}}, "ground_state": {"method": "r²SCAN", "program": "our DFT code", "energy_above_hull_meV_per_atom": 0, "magnetic_order_without_4f_moments": "none"}, "notes_on_the_results": {"notes": ["In 10²¹ V/m², Vzz comes out as +7.46 (asymmetry 0.96) at Sm. That isn't given as a value, since the 4f electrons are frozen as a round shell, which leaves out their own gradient.", "By Löwdin's projections, O1's p orbital along the axis of Vzz holds 1.68 electrons, and the two across it 1.63 each on average; O2's p orbital along the axis of Vzz holds 1.70 electrons, and the two across it 1.65 each on average. These counts move charge from anions to cations, so they compare only between sites with like neighbours, and to about 0.03 electron. In our tests an imbalance of under 0.2 electron followed the gradient poorly.", "Where the asymmetry is near 1, Vzz's sign and axis say little."]}, "run_times": {"this_property": ["Our DFT code, r²SCAN single point with electric field gradients (12 atoms, 256 k-points): 17 s on 4 vCPUs (AMD EPYC).", "Our DFT code, r²SCAN single point (12 atoms, 256 k-points): 24 s on 4 vCPUs (AMD EPYC).", "Together these used 2.7 vCPU-minutes."]}}